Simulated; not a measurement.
{"formula": "RbLi6SbO6", "space_group": "R-3m", "property": "band gap", "method": {"name": "HSE06, without phonons or spin–orbit coupling, but for the values that name the coupling", "program": "dft", "known_error": "In our tests on crystals other than halides to which it gave 4 to 6 eV, HSE06 missed 14 measured band gaps by 0.4 eV on average, nearly always too narrow, and 28 edges of absorption by as much, either way."}, "notes": ["The change that spin–orbit coupling makes to the gap is from HSE06 made self-consistent with it."], "values": {"band_gap_eV": 5.21, "gap_type": "direct", "valence_top_at": "Γ", "conduction_bottom_at": "Γ", "least_direct_gap_eV": 5.21, "band_gap_with_spin_orbit_eV": 5.21, "least_direct_gap_with_spin_orbit_eV": 5.21}, "structure": {"cell": {"a": 8.273, "c": 7.205}, "sites": [["Rb", "3a", 0, 0, 0], ["Li", "18g", 0.343, 0, 0.5], ["Sb", "3b", 0, 0, 0.5], ["O", "18h", 0.1182, 0.8818, 0.6532]], "relaxed_in": "r²SCAN", "starting_structure": "a calculated one, made by putting other elements into a structure from the Materials Project or the Crystallography Open Database and relaxing it with the learned potential PET-OMat"}, "ground_state": {"method": "r²SCAN", "program": "dft", "energy_above_hull_meV_per_atom": 0, "band_gap_eV": 4.15, "band_gap_with_spin_orbit_eV": 4.16, "magnetic_order": "none"}, "run_times": {"this_property": ["HSE06 single point with band energies (14 atoms, 54 k-points, bands at 2 k-points): 16 s on 16 vCPUs (Intel Xeon).", "HSE06 single point (14 atoms, 3×3×3 k-mesh): 4 s on 16 vCPUs (AMD EPYC).", "HSE06+SOC single point (14 atoms, 3×3×3 k-mesh): 20 s on 16 vCPUs (AMD EPYC).", "Together these used 11 vCPU-minutes."]}}